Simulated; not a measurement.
{"formula": "AgCl", "space_group": "Fm-3m", "property": "the electronic and static permittivities, Born charges and optical vibrations at Γ", "method": {"name": "the dielectric response, starting from the crystal as relaxed in PBE+D3", "program": "our DFT code", "run_in": "PBE+D3", "as_run": ["Our DFT code calculated the response to a field and the vibrations at Γ by perturbation theory in PBE+D3, for the relaxed crystal."], "by_quantity": ["birefringence: PBE+D3, of the electrons alone, at long wavelengths; in size", "refractive index: PBE+D3, of the electrons alone, at long wavelengths"], "in_general": "Perturbation theory gives the electronic permittivity and, except in most magnets, the Born charges. Where it can't take the ground state's functional, another stands in. Harmonic vibrations give the ions' part. Against measurements, r²SCAN's electronic permittivity was typically 5% off (HSE06's 2%), at worst 31% high or 66% low, and the top frequency 3%. Across 120 crystals, r²SCAN's static permittivity was typically 4% off below 20, and 21% above. Our DFT code gives the electrons' response and force constants. A repeat uses VASP. Our own scripts take slopes where runs give only forces or Berry phases, impose symmetry and sum rules, find the modes, and apply Gonze and Lee's formulas."}, "notes": ["Our DFT code calculated the response to a field and the vibrations at Γ by perturbation theory in PBE+D3, for the relaxed crystal."], "structure": {"cell": {"a": 5.511}, "sites": [["Ag", "4a", 0, 0, 0], ["Cl", "4b", 0.5, 0.5, 0.5]], "relaxed_in": "PBE+D3", "starting_structure": "a measured one from the Crystallography Open Database"}, "values": {"electronic_permittivity": 5.16, "static_permittivity": 11.9, "refractive_index": 2.272, "birefringence": 0, "lowest_optical_vibration_at_Γ_in_cm⁻¹": 116, "highest_vibration_at_Γ_without_the_longitudinal_shift_in_cm⁻¹": 116, "highest_vibration_at_Γ_with_the_longitudinal_shift_in_cm⁻¹": 176}, "notes_on_the_results": {"notes": ["Electronic permittivity ε∞, with the ions held: 5.16. Well below the gap and above the vibrations, the mean gives a refractive index of 2.272.", "Born charges in e, as means over directions: Ag +1.43, Cl −1.43.", "Static permittivity, with the ions free and the cell held: 11.9. The ions' part comes from the vibration at 116 cm⁻¹, whose kinetic energy is 75% Cl and 25% Ag.", "Optical vibrations at Γ, without the longitudinal shift, in cm⁻¹: 116* (×3). Those marked * are infrared-active. With the field that a long polar wave brings, the highest frequency in any direction is 176 cm⁻¹."]}, "run_times": {"this_calculation": ["Our DFT code, PBE+D3 DFPT Γ-point phonons, permittivity and Born charges with their ground state (2 atoms, 6×6×6 k-mesh, 6×6×6 k-mesh for the field's response in a reduced basis): 7 s on 4 vCPUs (Intel Xeon)."]}}